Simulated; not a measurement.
{"formula": "Sb2TeS2", "space_group": "R3m", "property": "point defect", "of": {"defect": "Te vacancy"}, "method": {"name": "DD-RSH-CAM supercell at one k-point, with the atoms held where r²SCAN+rVV10 left them after a search in PBEsol, and corrected for its size", "program": "VASP 6.6.1, with our DFT code for the band gap and the permittivities, and pydefect 0.10.1 for the correction", "known_error": "Seven anion vacancies' levels were 0.2 eV from measured ones on average."}, "notes": ["Charges from +2 to 0 were calculated, in a supercell of 50 atoms whose images lie 10.7 Å apart. There, at one mean-value k-point, away from Γ, VASP relaxed seven defect structures with PBEsol, and then, with r²SCAN+rVV10, the best at each charge that the defect held. A relaxation stops, often at its first step in the second functional, once it is predicted to gain under 4 meV more in the first or 8 meV in the second, and that gain is counted. One that runs out of steps may have up to 50 meV left. The size correction (after Kumagai and Oba) uses a static permittivity of 17 to over 200 by axis.", "The remaining notes are on the crystal's structure and ground state.", "Without spin–orbit coupling, a narrow gap in r²SCAN+rVV10 of a compound of Sb, Te, Hg or Tl can be too wide as well as too narrow.", "With spin–orbit coupling a gap in r²SCAN+rVV10 is usually too narrow, so it needn't be nearer the real one than the gap without."], "caution": "Some of these results are doubtful; see the notes after them.", "structure": {"cell": {"a": 4.026, "c": 28.719}, "sites": [["Sb", "3a", 0, 0, 0], ["Sb", "3a", 0, 0, 0.2121], ["Te", "3a", 0, 0, 0.3958], ["S", "3a", 0, 0, 0.6048], ["S", "3a", 0, 0, 0.8312]], "relaxed_in": "r²SCAN+rVV10", "starting_structure": "a calculated one from the Alexandria database"}, "values": {"host_band_gap_eV": 0.93, "stable_charges": null, "transition_levels": [{"charges": "+2/0", "above_valence_band_eV": null, "below_conduction_band_eV": null}]}, "ground_state": {"method": "r²SCAN+rVV10", "program": "our DFT code", "energy_above_hull_meV_per_atom": 44, "magnetic_order": "none"}, "notes_on_the_results": {"notes": ["VASP then ran DD-RSH-CAM on three of the defect's structures and on the perfect cell, with the atoms held. Those are the states that were stable in r²SCAN or might become so, and the hybrid hasn't tested any other charge. The valence-band top is the perfect cell's highest level, moved by r²SCAN's step from its k-point to the true top, and the gap of 0.9 eV is DD-RSH-CAM's by our DFT code. These values leave out spin–orbit coupling, which narrows the ground state's gap by 0.31 eV. DD-RSH-CAM's share of exact exchange falls from 100% at short range to 5% at long range, which is the inverse of the crystal's electronic permittivity, and is half way between at 0.4 Å.", "As the Fermi level rises through the gap, the defect's charge seems to go from +2 to 0. (+2/0) isn't settled: at a charge of +1, no state was found that holds its electron, but with a calculated band mass of 20 free-electron masses that would be bound too tightly for a hydrogen-like model. Whatever that state's energy, the charges +2 and 0 cross 0.77 eV above the valence-band top and 0.16 eV below the conduction-band bottom. The charge of 0 may not be stable at all, since the state at a charge of +1 may lie lower. No negative state was found to be stable in the gap.", "Counting from the valence-band top, the study from r²SCAN+rVV10's energies, in HSE06's gap of 1.1 eV, has (+2/0) at 0.70 eV. That puts (+2/0) 0.35 eV below HSE06's conduction-band bottom.", "At a charge of +2, its 3 nearest Sb (at first 2.94 Å away) move about 0.05 Å inwards. At a charge of 0, its 3 nearest Sb (at first 2.94 Å away) move by up to 0.4 Å inwards.", "No run was made at a negative charge, since the search stops where PBEsol shows no level of the defect's own for more electrons, so such a state isn't ruled out.", "These further numbers aren't settled. By DD-RSH-CAM's own states, at +2, +1 and 0, (+2/+1) lies 0.04 eV inside the conduction band."]}, "run_times": {"this_property": ["Our DFT code, r²SCAN DFPT permittivity and Born charges with their ground state (5 atoms, 200 k-points, 1,350-point k-mesh for the density and further k-points of its own for the field's response): 66 s on 16 vCPUs (AMD EPYC).", "Our DFT code, RPA@r²SCAN dielectric matrix at one q-point with its ground state (5 atoms, 4 k-points, 1,206 empty bands, 150 eV screening cutoff): 5 s on 16 vCPUs (AMD EPYC).", "Our DFT code, DD-RSH-CAM single point (5 atoms, 121 k-points): 27 s on 16 vCPUs (AMD EPYC).", "Our DFT code, DD-RSH-CAM's screened stand-in single point with band energies (5 atoms, 121 k-points, bands at 6 k-points): 94 s on 16 vCPUs (AMD EPYC).", "Our DFT code, r²SCAN single point, 2 runs (5 atoms): 8 s (100 k-points) and 9 s (392 k-points) on 4 vCPUs (Intel Xeon).", "Our DFT code, r²SCAN single point with band energies, 7 runs (5 atoms): from 7 s (200 k-points, bands at 60 k-points) to 16 s (200 k-points, bands at 104 k-points) on 4 vCPUs, summing to 77 s.", "Our DFT code, HSE06 single point with band energies (5 atoms, 121 k-points, bands at 6 k-points): 75 s on 16 vCPUs (AMD EPYC).", "Our DFT code, r²SCAN DFPT Γ-point phonons, permittivity and Born charges with their ground state (5 atoms, 200 k-points, 1,350-point k-mesh for the density and further k-points of its own for the field's response): 3.3 min on 4 vCPUs (Intel Xeon 6975P-C).", "Our DFT code, r²SCAN DFPT Γ-point phonons with their ground state (5 atoms, 722 k-points): 4 s on one H100 GPU.", "pydefect, finite-size charge corrections, 8 runs: 3 to 4 s each on 4 vCPUs, summing to 26 s.", "Its runs, timed or not, include those on the perfect crystal, and the semilocal search for the defect's structures."]}}